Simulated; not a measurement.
{"formula": "Na8SnSi6O18", "space_group": "R-3m", "property": "Mössbauer parameters", "of": {"nucleus": "119Sn"}, "method": {"name": "r²SCAN", "program": "dft", "known_error": "In our tests its isomer shifts missed 27 measured ones by 0.12 mm/s on average, and its splittings were typically a quarter off, and too large for tin(II)."}, "notes": ["The parameters are for atoms at rest. Velocities are for the γ ray of 23.87 keV. The splitting has the sign of eQVzz, for the excited level's tabulated quadrupole moment Q of −132 mb (Stone, IAEA, INDC(NDS)-0833, 2021).", "The isomer shift is against CaSnO₃ or SnO₂, from the density at the nucleus by a straight line that is fitted to the measured shifts of 27 sites. How well it ranks similar crystals hasn't been tested.", "Spin–orbit coupling is left out, which can move the gradients at and beside Sn. In our tests it moved some heavy elements' by next to nothing, and Bi's in Bi₂Se₃ by over half.", "The remaining notes are on the crystal's structure and ground state.", "The gap in r²SCAN is typically 20 to 30% too narrow, by our tests."], "structure": {"cell": {"a": 10.195, "c": 13.205}, "sites": [["Na", "6c", 0, 0, 0.2433], ["Na", "9d", 0.5, 0, 0.5], ["Na", "9e", 0.5, 0, 0], ["Sn", "3a", 0, 0, 0], ["Si", "18h", 0.1522, 0.8478, 0.5692], ["O", "18g", 0.2578, 0, 0.5], ["O", "18h", 0.0894, 0.9106, 0.099], ["O", "18h", 0.1125, 0.8875, 0.6761]], "relaxed_in": "r²SCAN", "starting_structure": "a calculated one from the Materials Project"}, "values": {"sites": {"Sn": {"isomer_shift_mm_per_s": -0.17, "quadrupole_splitting_mm_per_s": 0.13, "Vzz_1e21_V_per_m2": -1.62, "asymmetry": 0, "Vzz_axis": "along c"}}}, "ground_state": {"method": "r²SCAN", "program": "dft", "energy_above_hull_meV_per_atom": 0, "magnetic_order": "none"}, "notes_on_the_results": {"notes": ["By Löwdin's projections, Sn's valence shell holds 0.76 s and 1.44 p electrons, of which the p orbital along the axis of Vzz holds 0.49 electrons, and the two across it 0.47 each on average. These counts move charge from anions to cations, so they compare only between sites with like neighbours, and to about 0.03 electron. In our tests an imbalance of under 0.2 electron followed the gradient poorly. In a few test crystals an s electron was worth about +3.6 mm/s of shift, and a p electron −0.4."]}, "run_times": {"this_property": ["r²SCAN single point with electric field gradients (33 atoms, 108 k-points): 11 s on 16 vCPUs (AMD EPYC).", "r²SCAN single point (33 atoms, 108 k-points): 11 s on 16 vCPUs (AMD EPYC).", "Together these used 5.9 vCPU-minutes."]}}